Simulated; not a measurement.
{"formula": "SrIn(BF4)F2", "space_group": "P1", "property": "piezoelectric response", "method": {"name": "r²SCAN+rVV10, from the Berry phases and stresses of strained cells, the Born charges and the vibrations at Γ, at 0 K, with the response to a field in r²SCAN", "program": "dft", "known_error": "In our tests of r²SCAN on three crystals like wurtzite, d₃₃ was 2 to 20% from the measured one, and a soft crystal's coefficients, or those whose electrons' and atoms' parts largely cancel, can be much further off."}, "notes": ["The coefficients are the independent ones of one domain, in Voigt's notation, with x along a and y in the plane of a and b. e is for a held strain, and d for a free crystal. Both change sign in the inverted crystal.", "The remaining notes are on the crystal's structure and ground state.", "The gap of a halide in r²SCAN+rVV10 is typically 25 to 35% too narrow, by our tests."], "caution": "Some of these results are doubtful; see the notes after them.", "structure": {"cell": {"a": 4.458, "b": 4.981, "c": 7.301, "alpha": 77.49, "beta": 75.35, "gamma": 77.27}, "sites": [["Sr", "1a", 0, 0, 0], ["In", "1a", 0.6088, 0.6736, 0.6306], ["B", "1a", 0.2712, 0.3758, 0.2059], ["F", "1a", 0.1149, 0.6022, 0.296], ["F", "1a", 0.2186, 0.4452, 0.0139], ["F", "1a", 0.154, 0.1328, 0.2919], ["F", "1a", 0.5691, 0.8795, 0.9138], ["F", "1a", 0.5938, 0.3318, 0.1966], ["F", "1a", 0.9627, 0.3489, 0.7319]], "relaxed_in": "r²SCAN+rVV10", "starting_structure": "a calculated one from the Alexandria database"}, "values": {"largest_longitudinal_e_C_per_m2": 0.54, "largest_longitudinal_d_pC_per_N": null, "largest_shear_d_pC_per_N": null, "size_of_hydrostatic_d_pC_per_N": 17.9, "largest_longitudinal_g_mV_m_per_N": null, "largest_thickness_coupling_k2_percent": 11.5, "largest_shear_thickness_coupling_k2_percent": 12.5, "largest_clamped_film_e31f_C_per_m2": 0.35, "largest_harvesting_figure_GPa": 2.2, "e_C_per_m2": {"e11": 0.44, "e12": 0.21, "e13": 0.03, "e14": 0.01, "e15": 0.06, "e16": 0.15, "e21": 0.03, "e22": 0.07, "e23": 0.11, "e24": 0.14, "e25": -0.12, "e26": 0.16, "e31": 0.06, "e32": 0.28, "e33": 0.2, "e34": 0.08, "e35": -0.08, "e36": -0.16}, "d_pC_per_N": null}, "ground_state": {"method": "r²SCAN+rVV10", "program": "dft", "energy_above_hull_meV_per_atom": 127, "magnetic_order": "none"}, "notes_on_the_results": {"notes": ["Elastic constants, with the atoms free and no field: C₁₁ = 42.8, C₁₂ = 11.4, C₁₃ = 11.7, C₂₂ = 38.0, C₂₃ = 11.8, C₃₃ = 18.0, C₄₄ = 4.1, C₅₅ = 7.3 and C₆₆ = 10.2 GPa, among others.", "The longitudinal e is largest in size along (x, y, z) = (0.89, 0.46, 0.00), at +0.54 C/m². Of that, +0.05 comes from the electrons with the atoms held, and +0.49 from the atoms' shifts, to which the vibration at 44 cm⁻¹ (63% In and 26% F, by kinetic energy) gives +0.38.", "A plate's most nearly longitudinal thickness vibration has a coupling k² of up to 11.5%, with the plate's normal along (x, y, z) = (0.10, 0.50, 0.86). Along it, the static permittivity with the cell held is 7.1, and the stiffness against stretching is 17 GPa. A shear thickness vibration's k² is up to 12.5%, with the normal along (x, y, z) = (−0.24, 0.93, 0.28). Its motion is along (x, y, z) = (0.31, −0.10, 0.95), with an e of 0.20 C/m² in size and a stiffness at zero field of 4.9 GPa. The static permittivity along that normal is 6.7.", "In a film that its substrate holds in the plane, the transverse coefficient e₃₁,f, which is the charge on its faces for a stretch in the plane, is up to 0.35 C/m² in size, with the film's normal along (x, y, z) = (0.50, −0.08, 0.86). With that normal, e₃₁,f is +0.35 C/m² for a stretch along (x, y, z) = (−0.45, 0.83, 0.33), against +0.07 for one across that. Of the +0.35, −0.17 comes from the electrons with the atoms held, and +0.52 from the atoms' shifts. The harvesting figure e₃₁,f²/ε is up to 2.2 GPa, with the normal along (x, y, z) = (0.49, −0.10, 0.87), where e₃₁,f is 0.34 C/m² in size and the film's relative permittivity is 6.0.", "The strain coefficients d are too unsure to count one by one, since together they would change by more than a quarter with C₁₁, C₂₂, … C₆₆ each 1 GPa stiffer and the vibrations stiffer by their likely error. Most of that change comes from the elastic constants. So stiffened, the largest longitudinal d would be 20.9 pC/N, a plate's largest voltage coefficient g would be 304 mV m/N and the largest shear coefficient would be 29.9 pC/N. The hydrostatic coefficient, which is the polarisation that an equal pressure on all sides gives, is less sensitive, and is 17.9 pC/N in size.", "Those oversensitive figures came out as follows: the largest longitudinal d 37.3 pC/N, a plate's largest g 497.0 mV m/N and the largest shear coefficient 49.7 pC/N.", "The remaining notes are on the crystal's structure and ground state.", "The crystal's relaxation moved far from the starting structure."]}, "run_times": {"this_property": ["r²SCAN+rVV10 finite-difference Γ-point phonons with their ground state (9 atoms, 75 k-points): 1.9 min on 16 vCPUs (Intel Xeon).", "r²SCAN DFPT permittivity and Born charges with their ground state (9 atoms, 75 k-points, further k-points of its own for the field's response): 21 s on 16 vCPUs (Intel Xeon).", "r²SCAN+rVV10 single point with Berry-phase polarisation, 13 runs (9 atoms, 120 k-points): 9 to 11 s each on 4 vCPUs (AMD EPYC), summing to 2.2 min.", "Together these used 45 vCPU-minutes."]}}